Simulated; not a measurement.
{"formula": "Rb4Ce3ScS8", "space_group": "R-3m", "property": "magnetic ground state among collinear orders", "method": {"name": "r²SCAN+rVV10", "program": "dft", "known_error": "On compounds of Ce, Yb and the actinides in our tests, it told rightly whether a magnet has a net moment or is an antiferromagnet in 29 of 41, and gave moments to 30 of 43 that have no magnetic order. Its competing phases and elements may have used any of our builds. Put on one zero, their energies agreed within 0.13 meV per atom in nine of ten, but about one magnetic run in fifty ended in another state."}, "notes": ["The moments are spins alone, and a site's is that within a sphere whose radius is about 0.4 of its atom's shortest bond.", "r²SCAN leaves the 4f electron of trivalent Ce at the Fermi level, which can make an insulator a metal. A partly filled 4f shell has several states in r²SCAN, and a calculation can end in one that is up to 0.1 eV per atom above the lowest.", "Beside the open 4f shell of trivalent Ce, Eu or Yb, the gap in r²SCAN+rVV10 usually opens at the 4f levels, and was 4 to 8 times too narrow in our tests on five oxides.", "The moment on Ce is the spin alone, without the orbital moment, which opposes the spin and is usually larger."], "caution": "Some of these results are doubtful; see the notes after them.", "structure": {"cell": {"a": 8.285, "c": 22.803}, "sites": [["Rb", "3a", 0, 0, 0], ["Rb", "9e", 0.5, 0, 0], ["Ce", "9d", 0.5, 0, 0.5], ["Sc", "3b", 0, 0, 0.5], ["S", "6c", 0, 0, 0.2341], ["S", "18h", 0.1567, 0.8433, 0.5643]], "relaxed_in": "r²SCAN+rVV10", "starting_structure": "a calculated one from the Alexandria database"}, "values": {"magnetic_order": "antiferromagnetic", "kind_of_order_is_decided_in_this_method": false, "net_moment_μB_per_formula_unit": 0.0, "site_moments_μB": {"Ce": [0.99, -0.99]}, "list_of_orders": [{"order": "the ground state's order (spins opposed in 2/3 of the Ce–Ce pairs at 4.14 Å, 1/3 at 7.17 Å and 1/3 at 7.97 Å)", "energy_meV_per_magnetic_atom": -76}, {"order": "spins opposed in 2/3 of the Ce–Ce pairs at 4.14 Å, 2/3 at 7.17 Å and 2/3 at 7.97 Å", "energy_meV_per_magnetic_atom": -51}, {"order": "spins opposed in none of the Ce–Ce pairs at 4.14 Å, none at 7.17 Å and all at 7.97 Å", "energy_meV_per_magnetic_atom": 0.0}, {"order": "parallel spins", "energy_meV_per_magnetic_atom": 0}]}, "ground_state": {"method": "r²SCAN+rVV10", "program": "dft", "energy_above_hull_meV_per_atom": 24}, "notes_on_the_results": {"notes": ["By their coarse meshes of k-points, the list's energies can be several meV off.", "The magnetic order is undecided, since the states that were compared may fill their orbitals differently. The values are for the one that ends lowest. Spins are opposed in 2/3 of the Ce–Ce pairs at 4.14 Å. The spins form (110) layers 2.1 Å apart, two up and two down.", "This is the lowest state found from five collinear starts. The list's distances and energies, per Ce, are from rougher runs with fewer k-points, on the structure relaxed from parallel spins. With the full k-points, and relaxed only where that promised a gain, this state lies 76 meV per Ce below parallel spins. Relaxing this order promised next to no gain, so its structure is the one to which the parallel start relaxed. The list leaves out the state without moments, which lies at +521.", "In our runs on such 4f spins, the parallel order and the best opposed one mostly lie within a few meV, so a difference this large probably comes from another filling of the 4f orbitals. So the order is in doubt."]}}